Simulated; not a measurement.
{"formula": "Sr2TaVO6", "space_group": "I4/m", "property": "magnetic ground state among collinear orders", "method": {"name": "r²SCAN+U (U = 1 eV on V)", "program": "dft", "known_error": "On oxides and halides with a U in our tests, it told rightly whether a magnet has a net moment or is an antiferromagnet in 158 of 184, missed measured ordered moments by 0.3 μB on average, and gave an order to 10 of 11 that really have none. Its competing phases and elements may have used one too. Put on one zero, their energies agreed within 0.13 meV per atom in nine of ten, but about one magnetic run in fifty ended in another state."}, "notes": ["The moments are spins alone, and a site's is that within a sphere whose radius is about 0.4 of its atom's shortest bond.", "The values with spin–orbit coupling rest on a further run, with no atom moved and the spins started along c. All the others leave it out.", "In our tests on oxides, the gap in r²SCAN with a U missed measured ones by 0.5 eV on average, and was about as often too wide as too narrow."], "caution": "Some of these results are doubtful; see the notes after them.", "structure": {"cell": {"a": 5.548, "c": 8.092}, "sites": [["Sr", "4d", 0, 0.5, 0.25], ["Ta", "2a", 0, 0, 0], ["V", "2b", 0, 0, 0.5], ["O", "4e", 0, 0, 0.2447], ["O", "8h", 0.2141, 0.286, 0]], "relaxed_in": "r²SCAN+U (U = 1 eV on V)", "starting_structure": "a calculated one from the Materials Project"}, "values": {"magnetic_order": "antiferromagnetic", "kind_of_order_is_decided_in_this_method": true, "net_moment_μB_per_formula_unit": 0.0, "site_moments_μB": {"V": [1.47, -1.47]}, "with_spin_orbit": {"sizes_of_spin_moments_μB": {"V": 1.47}}, "without_it_on_the_same_k_points": {"sizes_of_spin_moments_μB": {"V": 1.47}}, "list_of_orders": [{"order": "the ground state's order (spins opposed in none of the V–V pairs at 5.55 Å and all at 5.64 Å)", "energy_meV_per_magnetic_atom": -31}, {"order": "spins opposed in half of the V–V pairs at 5.55 Å and half at 5.64 Å", "energy_meV_per_magnetic_atom": -17.6}, {"order": "spins opposed in all of the V–V pairs at 5.55 Å and half at 5.64 Å", "energy_meV_per_magnetic_atom": -15.8}, {"order": "parallel spins", "energy_meV_per_magnetic_atom": 0}]}, "ground_state": {"method": "r²SCAN+U", "program": "dft", "energy_above_hull_meV_per_atom": 0}, "notes_on_the_results": {"notes": ["By their coarse meshes of k-points, the list's energies can be several meV off.", "Spins are parallel out to 5.55 Å, and opposed in all of the V–V pairs at 5.64 Å and in none at 7.85 Å. The spins form alternating (001) layers, 4.0 Å apart.", "This is the lowest state found from five collinear starts. The list's distances and energies, per V, are from rougher runs with fewer k-points, on the structure relaxed from parallel spins. With the two compared states relaxed and with the full k-points, this state lies 32 meV per V below parallel spins. The list leaves out the state without moments, which lies at +1420.", "The electrons with a U may settle in several states, and this is the lowest that a search found in this cell."]}}